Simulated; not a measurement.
{"formula": "Cs2NaFeF6", "space_group": "R-3m", "property": "band gap and magnetic moments under pressure", "method": {"name": "r²SCAN+U (U = 2.5 eV on Fe), from cells of slightly less and more volume with the shape and atoms relaxed, at 0 K", "program": "dft", "known_error": "In our tests of r²SCAN on nine mostly stiff crystals without moments, the gap's dE/d ln V was on average 1.0 eV from the measured one and its dE/dP 7 meV per GPa, though a soft crystal's error per GPa can be many times that, and those tests say nothing of a magnet's slopes."}, "notes": ["The remaining notes are on the crystal's structure and ground state.", "In our tests on five chlorides and bromides, the gap in r²SCAN with a U was up to 1.5 eV too narrow. We have tested no fluoride, whose gap may be several eV too narrow.", "r²SCAN+U can choose the wrong magnetic order, or give one to a crystal that really has none."], "caution": "Some of these results are doubtful; see the notes after them.", "values": {"gap_slope_with_pressure_meV_per_GPa": 12.8, "gap_slope_with_log_volume_eV": -0.5, "least_direct_gap_slope_with_log_volume_eV": -0.5, "log_moment_slope_with_log_volume": 0.0, "hydrostatic_bulk_modulus_GPa": 38.8}, "structure": {"cell": {"a": 6.259, "c": 30.426}, "sites": [["Cs", "6c", 0, 0, 0.1277], ["Cs", "6c", 0, 0, 0.2823], ["Na", "6c", 0, 0, 0.4034], ["Fe", "3a", 0, 0, 0], ["Fe", "3b", 0, 0, 0.5], ["F", "18h", 0.1433, 0.8567, 0.4614], ["F", "18h", 0.1483, 0.8517, 0.0365]], "relaxed_in": "r²SCAN+U (U = 2.5 eV on Fe)", "starting_structure": "a measured one from the Crystallography Open Database"}, "ground_state": {"method": "r²SCAN+U", "program": "dft", "energy_above_hull_meV_per_atom": 0, "band_gap_eV": 3.87, "magnetic_order": "ferrimagnetic", "kind_of_order_is_decided_in_this_method": false}, "notes_on_the_results": {"notes": ["With 2% less and more volume (steps of 0.02 in ln V), and the shape and atoms relaxed, in the same magnetic order, the pressure changes by +0.82 and −0.73 GPa, which is a bulk modulus of 38.8 GPa. Each 1% of volume changes a by 0.34% and c by 0.32%.", "The r²SCAN+U gap changes by +10 meV when squeezed and by −9 meV when stretched, so dE/d ln V is −0.50 eV and dE/dP is 12.8 meV per GPa.", "The gap stays direct, so the least direct gap has nearly the same slope.", "The integral of the spin density's size, which is 0.51 μB per atom, changes by 0.00% when squeezed and by 0.00% when stretched, so d ln m/d ln V is 0.00.", "A slope of under 1 eV in the volume is within the method's error, so even its sign is unsure.", "The remaining notes are on the crystal's structure and ground state.", "The magnetic order is undecided, since the lowest states are too close to rank with confidence. Its opposed Fe moments are equal, as in an antiferromagnet, and it counts as ferrimagnetic only because no symmetry relates their sites."]}, "run_times": {"this_property": ["r²SCAN+U relaxation in a fixed cell, 5 runs (20 atoms, 108 k-points, spin-polarised): from 15 s (1 step) to 42 s (2 steps) on 16 vCPUs, summing to 2.2 min.", "r²SCAN+U single point with band energies, 3 runs (20 atoms, 108 k-points, bands at 21 k-points, spin-polarised): 15 to 20 s each on 16 vCPUs (AMD EPYC), summing to 50 s.", "Together these used 49 vCPU-minutes."]}}